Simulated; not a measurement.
{"formula": "BiSb3O9", "space_group": "P2_1/m", "property": "point defect", "of": {"defect": "N on O's site", "site": ["O", "4f", 0.272, 0.5352, 0.4717]}, "method": {"name": "r²SCAN supercell at one k-point, searched from several starting structures in PBEsol, corrected for its size, and set against HSE06's band edges", "program": "VASP 6.6.1, with our DFT code for the band edges and the permittivity, and pydefect 0.10.1 for the correction", "known_error": "Twenty-four acceptors' levels were 0.26 eV from measured ones on average, and mostly too deep; formation energies were 0.5 eV off for Schottky and Frenkel pairs, nearly all in halides, and a like calculation of neutral oxygen vacancies was 0.8 eV off."}, "notes": ["Its structure at a charge of +1 isn't described here, and may differ by bonds that are broken or made. Only the nearest neighbours are listed, so longer bonds may be left out. In such a compound of Bi, HSE06's gap may be too wide as well as too narrow, and the levels' depths err with it. The edges' error also passes into the formation energies of charged states, and of those with a shallow or localised carrier."], "caution": "Some of these results are doubtful; see the notes after them.", "values": {"host_band_gap_eV": 3.68, "stable_charges": null, "transition_levels": [{"charges": "+3/+1", "above_valence_band_eV": null, "below_conduction_band_eV": null}, {"charges": "+1/0", "above_valence_band_eV": null, "below_conduction_band_eV": null}, {"charges": "0/-1", "above_valence_band_eV": 1.11, "below_conduction_band_eV": 2.57}], "formation_energy_with_fermi_level_at_valence_band_top_eV": {"+3": 2.1, "+2": 3.49, "+1": null, "0": 4.88, "-1": 5.99}, "formation_energy_with_fermi_level_in_mid_gap_eV": 4.15, "growth_for_these_energies": {"chemical_potentials_from_elements_at_0_K_eV": {"N": -1.03, "O": -0.83}, "in_equilibrium_with": ["N₂ gas at 1000 K and 1 bar", "solid Sb₂O₅", "solid BiSbO₄ from the Materials Project", "solid BiSb₃O₈ from our own calculations"]}, "unpaired_electrons": {"+3": 0, "+1": 0, "0": 1, "-1": 0}, "capture_of_a_carrier": {"charge_before": 0, "captures": "electron", "zero_phonon_line_eV": 2.57, "relaxation_energy_eV": 0.87, "mean_phonon_energy_meV": 53, "huang_rhys_factor": 16.3, "classical_barrier_to_nonradiative_capture_eV": 0.83, "emission_peak_if_radiative_eV": 1.7, "emission_width_at_300_K_eV": 0.58}}, "structure": {"cell": {"a": 5.456, "b": 7.516, "c": 8.077, "beta": 93.85}, "sites": [["Bi", "2e", 0.0461, 0.25, 0.4316], ["Sb", "2a", 0, 0, 0], ["Sb", "4f", 0.4704, 0.0052, 0.6993], ["O", "2e", 0.1052, 0.25, 0.9909], ["O", "2e", 0.3519, 0.25, 0.6628], ["O", "2e", 0.4204, 0.25, 0.3072], ["O", "4f", 0.1514, 0.5555, 0.7826], ["O", "4f", 0.272, 0.5352, 0.4717], ["O", "4f", 0.3161, 0.5615, 0.1155]], "relaxed_in": "r²SCAN", "starting_structure": "a calculated one from the Alexandria database"}, "ground_state": {"method": "r²SCAN", "program": "our DFT code", "energy_above_hull_meV_per_atom": 2, "magnetic_order": "none"}, "notes_on_the_results": {"notes": ["Charges from +3 to −1 were calculated, in a supercell of 104 atoms whose images lie 11.0 Å apart. There, at one mean-value k-point, away from Γ, VASP relaxed 19 defect structures with PBEsol, and then, with r²SCAN, the best at each charge that the defect held. A relaxation stops, often at its first step in the second functional, once it is predicted to gain under 4 meV more in the first or 8 meV in the second, and that gain is counted. One that runs out of steps may have up to 50 meV left. The size correction (after Kumagai and Oba) uses a static permittivity of 15 to 25 by axis. Of three sites it is on the one that is lowest at a charge of −1, by 0.21 and 1.39 eV in PBEsol. Its other charges were started only there, and on another site its levels may differ. Of the six sites that O has, only three were calculated.", "Aligned by the mean electrostatic potential, HSE06's valence-band top lies 0.80 eV below r²SCAN's, and its conduction-band bottom 0.25 eV above r²SCAN's, whose gap is 2.64 eV with the supercell's settings. These values leave out spin–orbit coupling, which narrows the ground state's gap by 0.05 eV. Unless it is said below, a deep level stays put while those edges move, so its depth changes by that edge's shift.", "At a charge of −1, it has 2 Sb at 2.05 to 2.07 Å and 2 Bi at 2.34 to 2.40 Å, where O had 2 Sb at 2.05 to 2.09 Å and 2 Bi at 2.48 to 2.53 Å. At a charge of 0, with one unpaired electron and 61% of the atoms' spin on one N, it has 2 Sb at 2.11 to 2.14 Å and 2 Bi at 2.44 to 2.48 Å, where O had 2 Sb at 2.05 to 2.09 Å and 2 Bi at 2.48 to 2.53 Å. At a charge of +3, it has 1 O at 1.22 Å and 1 Sb at 2.11 Å, where O had 2 Sb at 2.05 to 2.09 Å and 2 Bi at 2.48 to 2.53 Å (of which 2 Bi are now 2.78 to 3.84 Å away and 1 Sb is now 3.06 Å away), and lies 1.3 Å off the site, and 2 Sb atoms have moved 0.9 to 1.0 Å away from the defect's site.", "By these energies the crystal can't form from O₂ at 1000 K and 1 bar (−1.10 eV for O), so, of the growths that its competing phases allow, the one that needs the least of that gas is taken, whether or not it is the best. These energies put the crystal 2 meV per atom above its competing phases of other formulas, which is within the functional's error, so it is taken as level with them, which narrows the chemical potentials' range or fixes them.", "At a charge of 0 the defect can capture an electron from the conduction-band bottom, which frees 2.57 eV. The atoms then move, by 2.7 amu^½ Å in mass-weighted distance, and give 0.87 eV to phonons, so the emission peaks at 1.70 eV. Of that relaxation, 0.29 eV is the correction for the cell's size, mostly for the ions' polarisation beyond it. The motion and its forces are only those within the cell. By the forces that set off that motion, the phonons' mean energy is 53 meV, and so the Huang–Rhys factor is 16. That makes the band 0.51 eV wide at half its height in the cold, and 0.58 eV at 300 K. The two states' parabolas cross 0.83 eV up, which is the classical barrier to capture without light. Any error in HSE06's gap passes into these energies. Stiff modes rule the phonons' mean energy, so the Huang–Rhys factor is a lower bound. In our tests in GaN, this method's emission peaks were 0.15 to 0.9 eV too low.", "The closed shell at a charge of +1 came out unstable beside a stable open one, from whose structure it wasn't started. So a lower form or spin of it may have been missed, and its energy and levels aren't settled.", "These numbers aren't settled, and are only for information. The charges that came out stable are +3, 0 and −1. With the Fermi level at the valence-band top, the formation energy came out at 5.02 eV at a charge of +1. Counted from the valence-band top, the runs put the level (+3/0) at 0.93 eV.", "The remaining notes are on the crystal's structure and ground state.", "Without spin–orbit coupling, a wide gap in r²SCAN of an oxide of Bi is typically within about 10% of the measured edge of absorption."]}, "run_times": {"this_property": ["Our DFT code, HSE06 single point with band energies (26 atoms, 36 k-points, bands at 3 k-points): 3.5 min on 16 vCPUs (AMD EPYC).", "Our DFT code, r²SCAN single point with band energies (26 atoms, 72 k-points, bands at 4 k-points): 11 s on 16 vCPUs (AMD EPYC).", "Our DFT code, r²SCAN DFPT Γ-point phonons, permittivity and Born charges with their ground state (26 atoms, 48 k-points, further k-points of its own for the field's response): 89 s on 16 vCPUs (AMD EPYC).", "pydefect, finite-size charge corrections, 29 runs: 2 to 4 s each on 4 vCPUs, summing to 82 s.", "Its runs, timed or not, include those on the perfect crystal, and any on an element, but not those behind its hull of competing phases."]}}